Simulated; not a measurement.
{"reaction": "[Hf(OH)₄(H₂O)₂] + C₈H₆O₄ ⇌ [Hf(C₈H₄O₄)(OH)₂(H₂O)₃] + H₂O", "what": "Exchange of hydroxide, oxide or water for C₈H₆O₄, to give Hf(IV) with 1 × phthalate, at a net charge of 0", "ligand": {"name": "phthalate", "as_a_neutral_molecule": "C₈H₆O₄", "SMILES_without_its_movable_protons,_and_with_its_donors_numbered": "[O-:1]C(=[O:2])c1ccccc1C([O-:3])=[O:4]"}, "about": "An equilibrium in water at 25 °C and infinite dilution, of the sort that decides what wet etches, cleans and polishes dissolve and keep in solution. A complex here has one central atom, and is given in its lowest form found, with whatever number of bound waters that has. Ions and ligands are crossed to fill series, so many of these species would really precipitate, polymerise or react further, or form too slowly to be seen, and none of that is considered.", "series": ["Exchange of hydroxide, oxide or water for C₈H₆O₄, to give M(IV) with 1 × phthalate, at a net charge of 0", "Exchange of hydroxide, oxide or water for L, with a charge of 0, to give Hf(IV) with 1 × L, at a net charge of 0", "Exchange of hydroxide, oxide or water for C₈H₆O₄, to give Hf(IV) with n × phthalate, at a net charge of 0", "Exchange of hydroxide, oxide or water for C₈H₆O₄, to give Hf(IV) with 1 × phthalate, at a net charge of q"], "method": {"solvent": "There are two models of the water, both inside a continuum. The fuller one gives each solute 12 explicit outer waters, beyond any that are bound to its centre. The other has no outer waters. The continuum has no hydrogen bonds, and hydrates small or highly charged ions too weakly, so without outer waters a reaction that neutralises charge is often too favourable by many powers of ten.", "structures": "The learned potential OrbMol-v2, with a cheap continuum and corrections from DFT, searched the number of bound waters, the donors, the protons' places, the shape and the conformation. The lowest forms were then relaxed in B3LYP-D4 by PySCF, in C-PCM water with SMD's radii, with def2-SVP on H to F, def2-TZVP on heavier atoms (less the main groups' f functions), and diffuse functions on N, chalcogens and halogens. They were ranked by their free energy in ωB97M-V, the main method, less 8 kJ/mol for each bound water, which is our estimate of its gain from outer waters. The lowest was given outer waters, as were any close second and any likely form with one or two more bound waters, which may last only among outer ones. The lowest of those was then taken, by that method and the potential's vibrations, or by DFT's own where those were in doubt. It's used in every method. The model with no outer waters uses the form from which that cluster was begun, which needn't be its own lowest. Except under its clusters, a species is described below as it is with no outer waters.", "outer_waters": "The learned potential searched about 250 arrangements of the outer waters on that form, and B3LYP-D4 relaxed the whole of the likeliest cluster in which the solute keeps its protons and ligands. Its vibrations are from one-sided differences of DFT's forces, less the potential's estimate of their anharmonic error. A solute X has the chemical potential of X(H₂O)₁₂, less that of (H₂O)₁₂ at a twelfth of the liquid's concentration. One minimum so stands for the liquid's many arrangements. Bound waters may come off as it relaxes, which leaves more than 12 outer ones, and those further ones are subtracted at water's own chemical potential. The solute's conformation isn't searched again among the waters, so it may keep an inner hydrogen bond that they would really open. A free ligand, or an ion with only water's ligands, usually has the mean of two or three independent searches. Any CCSD(T) value with outer waters is ωB97M-V's, plus what CCSD(T) changes in the reaction without them, in which each proton is for this counted as H₃O⁺ less H₂O. There is none if a species has another form among the waters.", "free_energies": "All methods share the terms for nuclear motion: a rigid rotor with B3LYP-D4's unscaled harmonic vibrations, from differences of its forces, with Grimme's free-rotor entropy for modes under about 100 cm⁻¹. Small imaginary wavenumbers, which waters' nearly free turns often give, count as real. The terms include the spin's multiplicity and the symmetry number, which for a complex and its clusters is that of its donors on the nearest ideal polyhedron, halved if it's chiral and its ligand isn't. A linear complex has the whole molecule's, if that is larger. Other forms, conformers and orbital degeneracy aren't counted. Solutes are at 1 mol/L, and water is the pure liquid.", "stand_ins": "So it searched again, with a closed-shell element standing in for the centre, for the outer waters of [Hf(OH)₄(H₂O)₂], and for the outer waters of [Hf(C₈H₄O₄)(OH)₂(H₂O)₃]. DFT relaxed both results with the real element, and the second was taken if it was clearly lower or a new form.", "energies": "Final energies are single points by PySCF, in the def2-TZVPD basis with density fitting, in SMD's continuum of water at 25 °C, with SMD18's radii for Br and I and at least 2 Å for each metal. Elements past Kr have def2's scalar-relativistic core potentials, and there is no other relativity, no spin–orbit coupling and no counterpoise correction. The second continuum is C-PCM, with 1.2 times the van der Waals radii (1.32 Å for H, and at least 2.4 Å for metals) and no surface tensions. The values in a vacuum are on the same structures. There most ions with two or more negative charges don't bind their last electrons, which only the basis holds in.", "water": "With outer waters, a water molecule's chemical potential is the step from (H₂O)₁₂ to (H₂O)₁₃, by the means of about 16 searches of each. Without them, it's that of one molecule in the continuum, at 55.34 mol/L.", "properties": "Charges, spins and Wiberg's bond orders are of ωB97M-V's orbitals in SMD, in intrinsic atomic orbitals that are built on the free atoms' Hartree–Fock orbitals. The frontier levels are that calculation's too, where the lowest empty one is often a diffuse state, and the dipole is about the centre of mass.", "tests": "Of 464 species that were searched again with twice the starts, 13 came out over 14 kJ/mol lower with outer waters, which is 2.5 powers of ten in a constant, and 13 as much higher. The largest fall was 25 kJ/mol. Of 925 searches of outer waters on ions that had several, 1 ended over 25 kJ/mol above their middle one, or the lower of two. Such a stray is left out, but wouldn't be noticed in a complex with a ligand, which nearly always has only one. In 189 reactions with no outer waters, ωB97M-V/def2-QZVPPD was 2.9 kJ/mol from the main method on average (4.2% of their free energies' mean size). In 189 reactions with no outer waters, ωB97M-V by Psi4 was 0.9 kJ/mol from the main method on average (1.3% of their free energies' mean size).", "runs": "The runs below include those on rival forms, whose warnings needn't apply to the forms that are used."}, "results": [{"model": "with 12 outer waters", "equation": "[Hf(OH)₄(H₂O)₂] + C₈H₆O₄ ⇌ [Hf(C₈H₄O₄)(OH)₂(H₂O)₃] + H₂O", "known_error": "We found too few measured constants of this sort to check it. As a rough guide, this is the check of our binding constants. Against 553 binding constants that were measured, or follow from measured constants, ωB97M-V's values with 12 outer waters were 2.5 powers of ten off on average (50% of their mean size), with a mean error of +1.8.", "scatter": "Independent searches of one solute's outer waters scatter by about 6 kJ/mol, which here is a standard deviation of about 1.3 in the value.", "log₁₀ K of exchange": {"ωB97M-V": 6.3, "PBE0-D3(BJ)": 4.8, "r²SCAN-D4": 5.5}, "agreement": "The 3 methods agree in sign, and span 1.5, or 24% of ωB97M-V's value. They share the structures and the model of the water, whose errors aren't in that spread."}, {"model": "with no outer waters", "equation": "[Hf(OH)₄(H₂O)₂] + C₈H₆O₄ ⇌ [Hf(C₈H₄O₄)(OH)₂(H₂O)₃] + H₂O", "known_error": "We found too few measured constants of this sort to check it. As a rough guide, this is the check of our binding constants. Against 553 binding constants that were measured, or follow from measured constants, ωB97M-V's values with no outer waters were 9.3 powers of ten off on average (185% of their mean size), with a mean error of +9.3.", "log₁₀ K of exchange": {"ωB97M-V": 7.8, "PBE0-D3(BJ)": 7.0, "r²SCAN-D4": 7.7, "LC-ωPBE-D3(BJ)": 7.3}, "agreement": "The 4 methods agree in sign, and span 0.8, or 10% of ωB97M-V's value. They share the structures and the model of the water, whose errors aren't in that spread.", "in_another_continuum": {"ωB97M-V in C-PCM": 7.5}}], "free_energy's_parts_kJ_per_mol": {"ωB97M-V energy in a vacuum": -113.5, "ωB97M-V SMD solvation": 33.6, "B3LYP-D4 nuclear motion, with spin and symmetry": 35.4, "total with no outer waters": -44.5, "ωB97M-V change to the model with outer waters": 8.4, "total with 12 outer waters": -36.0}, "species": [{"species": "[Hf(OH)₄(H₂O)₂]", "spin": "singlet", "coordination_number": 6, "shape": "distorted octahedral", "opposite_each_other": ["H₂O and OH", "H₂O and OH", "OH and OH"], "bonds_to_the_centre": [{"donor": "OH", "B3LYP-D4_lengths_Å": [2.021, 2.024, 2.038, 2.04], "ωB97M-V_bond_orders": [0.82, 0.81, 0.76, 0.76]}, {"donor": "H₂O", "B3LYP-D4_lengths_Å": [2.356, 2.368], "ωB97M-V_bond_orders": [0.29, 0.28]}], "ωB97M-V_charges_e": {"Hf": 1.69, "H₂O, on average": 0.17, "OH, on average": -0.51}, "most_positive_proton": {"on": "O", "ωB97M-V_charge_e": 0.435, "B3LYP-D4_bond_length_Å": 0.971}, "ωB97M-V_levels_eV": {"highest filled": -10.552, "lowest empty": 0.599}, "ωB97M-V_dipole_D": 15.72, "ωB97M-V_SMD_solvation_energy_kJ_per_mol": -217.2, "B3LYP-D4_zero_point_energy_kJ_per_mol": 253.5, "symmetry_number": 2, "searched": {"relaxations by the learned potential": 264, "constitutions ranked by DFT": 9, "forms that DFT began to relax": 6}, "other_forms": [{"form": "[Hf(OH)₄(H₂O)]", "spin": "singlet", "shape": "trigonal bipyramidal", "donors": {"OH": 4, "H₂O": 1}, "free_energy_above_it_with_no_outer_waters_kJ_per_mol": {"ωB97M-V": 10.7, "PBE0-D3(BJ)": 4.7, "r²SCAN-D4": 11.2, "LC-ωPBE-D3(BJ)": 7.1}}], "its_clusters_with_outer_waters": [{"hydrogen_bonds_given_to_the_outer_waters": 7, "hydrogen_bonds_taken_from_them": 5, "ωB97M-V_charge_on_them_e": 0.03, "B3LYP-D4_bonds_to_the_centre_Å": {"OH": [1.998, 2.036, 2.067, 2.097], "H₂O": [2.283, 2.369]}, "ωB97M-V_chemical_potential_less_that_with_no_outer_waters_kJ_per_mol": -18.2}, {"hydrogen_bonds_given_to_the_outer_waters": 8, "hydrogen_bonds_taken_from_them": 5, "ωB97M-V_charge_on_them_e": 0.0, "B3LYP-D4_bonds_to_the_centre_Å": {"OH": [2.013, 2.021, 2.071, 2.114], "H₂O": [2.293, 2.334]}, "ωB97M-V_chemical_potential_less_that_with_no_outer_waters_kJ_per_mol": -17.4}, {"hydrogen_bonds_given_to_the_outer_waters": 6, "hydrogen_bonds_taken_from_them": 4, "ωB97M-V_charge_on_them_e": 0.13, "B3LYP-D4_bonds_to_the_centre_Å": {"OH": [2.0, 2.057, 2.061, 2.087], "H₂O": [2.28, 2.326]}, "ωB97M-V_chemical_potential_less_that_with_no_outer_waters_kJ_per_mol": -18.5}]}, {"species": "C₈H₆O₄", "spin": "singlet", "the_ligands'_movable_protons_are_on": {"carboxyl O": 2}, "most_positive_proton": {"on": "O", "ωB97M-V_charge_e": 0.434, "B3LYP-D4_bond_length_Å": 0.976}, "ωB97M-V_most_negative_donor's_charge_e": -0.59, "ωB97M-V_levels_eV": {"highest filled": -9.762, "lowest empty": 0.223}, "ωB97M-V_dipole_D": 5.25, "ωB97M-V_SMD_solvation_energy_kJ_per_mol": -55.5, "B3LYP-D4_zero_point_energy_kJ_per_mol": 340.0, "symmetry_number": 1, "searched": {"relaxations by the learned potential": 176, "constitutions ranked by DFT": 1, "forms that DFT began to relax": 5}, "its_clusters_with_outer_waters": [{"hydrogen_bonds_given_to_the_outer_waters": 2, "hydrogen_bonds_taken_from_them": 4, "ωB97M-V_charge_on_them_e": 0.1, "ωB97M-V_chemical_potential_less_that_with_no_outer_waters_kJ_per_mol": 0.5}, {"hydrogen_bonds_given_to_the_outer_waters": 2, "hydrogen_bonds_taken_from_them": 3, "ωB97M-V_charge_on_them_e": 0.11, "ωB97M-V_chemical_potential_less_that_with_no_outer_waters_kJ_per_mol": -7.6}, {"hydrogen_bonds_given_to_the_outer_waters": 2, "hydrogen_bonds_taken_from_them": 2, "ωB97M-V_charge_on_them_e": 0.19, "ωB97M-V_chemical_potential_less_that_with_no_outer_waters_kJ_per_mol": -1.3}]}, {"species": "[Hf(C₈H₄O₄)(OH)₂(H₂O)₃]", "spin": "singlet", "coordination_number": 7, "shape": "distorted pentagonal bipyramidal", "opposite_each_other": ["H₂O and OH"], "bonds_to_the_centre": [{"donor": "carboxyl O of C₈H₄O₄", "B3LYP-D4_lengths_Å": [2.135, 2.17], "ωB97M-V_bond_orders": [0.54, 0.46]}, {"donor": "OH", "B3LYP-D4_lengths_Å": [2.0, 2.04], "ωB97M-V_bond_orders": [0.87, 0.77]}, {"donor": "H₂O", "B3LYP-D4_lengths_Å": [2.308, 2.324, 2.345], "ωB97M-V_bond_orders": [0.32, 0.32, 0.31]}], "ωB97M-V_charges_e": {"Hf": 1.72, "C₈H₄O₄": -1.26, "H₂O, on average": 0.17, "OH, on average": -0.48}, "most_positive_proton": {"on": "O", "ωB97M-V_charge_e": 0.437, "B3LYP-D4_bond_length_Å": 0.971}, "ωB97M-V_levels_eV": {"highest filled": -9.526, "lowest empty": 0.376}, "ωB97M-V_dipole_D": 13.65, "ωB97M-V_SMD_solvation_energy_kJ_per_mol": -208.3, "B3LYP-D4_zero_point_energy_kJ_per_mol": 541.5, "symmetry_number": 0.5, "searched": {"relaxations by the learned potential": 440, "constitutions ranked by DFT": 57, "forms that DFT began to relax": 14}, "other_forms": [{"form": "[Hf(C₈H₄O₄)(OH)₂(H₂O)₂]", "spin": "singlet", "shape": "octahedral", "donors": {"carboxyl O of C₈H₄O₄": 2, "H₂O": 2, "OH": 2}, "free_energy_above_it_with_no_outer_waters_kJ_per_mol": {"ωB97M-V": -9.0, "PBE0-D3(BJ)": -16.4, "r²SCAN-D4": -5.0, "LC-ωPBE-D3(BJ)": -19.7}}, {"form": "[Hf(C₈H₅O₄)(OH)₃(H₂O)₂]", "spin": "singlet", "shape": "octahedral", "donors": {"carboxyl O of C₈H₅O₄": 1, "H₂O": 2, "OH": 3}, "the_ligands'_movable_protons_are_on": {"carboxyl O": 1}, "free_energy_above_it_with_no_outer_waters_kJ_per_mol": {"ωB97M-V": 1.6, "PBE0-D3(BJ)": -7.3, "r²SCAN-D4": -1.7, "LC-ωPBE-D3(BJ)": -3.4}}], "B3LYP-D4_harmonic_wavenumbers_cm⁻¹": "28 44 77 82 106 109 122 140 145 150 157 175 182 185 188 199 206 215 231 249 262 279 290 295 314 345 363 375 383 404 411 421 430 454 512 542 553 565 574 590 602 614 658 699 716 754 792 829 838 852 878 927 1004 1040 1063 1103 1158 1160 1180 1271 1346 1363 1394 1472 1504 1559 1564 1574 1603 1616 1643 1653 3190 3200 3210 3214 3361 3737 3744 3796 3815 3820 3828 3836", "B3LYP-D4_atoms_Å": "Hf 0.000 0.000 0.000; O -1.499 0.494 -1.489; C -2.384 1.431 -1.379; O -2.106 2.630 -1.560; C -3.778 1.029 -1.006; C -4.840 1.728 -1.598; C -6.164 1.394 -1.312; C -6.439 0.359 -0.414; C -5.389 -0.339 0.184; C -4.052 -0.020 -0.097; C -2.992 -0.812 0.632; O -1.895 -0.199 0.964; O -3.214 -1.990 0.931; H -4.617 2.530 -2.304; H -6.980 1.942 -1.790; H -7.472 0.095 -0.176; H -5.601 -1.139 0.895; O 0.989 -0.115 -2.123; O 0.362 2.231 -0.465; O 2.320 0.048 0.127; O 0.512 0.509 1.907; O 0.136 -1.994 -0.053; H 0.323 -0.108 -2.831; H 1.576 -0.866 -2.310; H -0.411 2.632 -0.937; H 0.565 2.805 0.290; H 2.815 0.568 -0.527; H 2.597 0.369 1.002; H -0.212 0.552 2.547; H 0.741 -2.500 -0.612", "forms_compared_with_outer_waters": {"about": "Each is from its own search, and as DFT left it. Their free energies are by ωB97M-V and the learned potential's vibrations, and are unsure by about 10 kJ/mol. ", "forms": [{"form": "[Hf(C₈H₄O₄)(OH)₂(H₂O)₃]", "spin": "singlet", "shape": "capped trigonal prismatic", "donors": {"carboxyl O of C₈H₄O₄": 2, "H₂O": 3, "OH": 2}, "free_energy_kJ_per_mol": 0}, {"form": "[Hf(C₈H₄O₄)(OH)₂(H₂O)₂]", "spin": "singlet", "shape": "octahedral", "donors": {"carboxyl O of C₈H₄O₄": 2, "H₂O": 2, "OH": 2}, "free_energy_kJ_per_mol": 5}]}, "its_clusters_with_outer_waters": [{"hydrogen_bonds_given_to_the_outer_waters": 6, "hydrogen_bonds_taken_from_them": 7, "ωB97M-V_charge_on_them_e": 0.02, "B3LYP-D4_bonds_to_the_centre_Å": {"carboxyl O of C₈H₄O₄": [2.136, 2.176], "OH": [2.056, 2.073], "H₂O": [2.234, 2.259, 2.312]}, "ωB97M-V_chemical_potential_less_that_with_no_outer_waters_kJ_per_mol": -21.4}], "the_first_cluster's_B3LYP-D4_atoms_Å": "Hf 0.000 0.000 0.000; O -1.212 0.788 -1.626; C -2.086 1.730 -1.558; O -1.762 2.936 -1.587; C -3.532 1.349 -1.451; C -4.463 2.216 -2.043; C -5.828 1.928 -2.029; C -6.281 0.762 -1.408; C -5.365 -0.108 -0.814; C -3.989 0.164 -0.821; C -3.107 -0.825 -0.096; O -2.043 -0.387 0.487; O -3.465 -2.012 -0.026; H -4.100 3.120 -2.534; H -6.534 2.614 -2.502; H -7.347 0.528 -1.383; H -5.719 -1.012 -0.316; O 1.045 -0.463 -1.920; O 0.627 2.158 -0.237; O 2.255 0.028 0.510; O -0.020 0.491 2.014; O 0.228 -2.034 0.194; H 1.287 0.296 -2.524; H 1.830 -1.076 -1.919; H -0.048 2.694 -0.700; H 0.981 2.720 0.514; H 2.872 0.354 -0.199; H 2.481 0.509 1.345; H -0.502 -0.147 2.589; H 1.119 -2.406 0.139; O 1.388 3.683 1.811; H 1.894 3.015 2.321; H 0.480 3.615 2.189; O 3.177 -2.085 -2.033; H 3.367 -2.365 -1.109; H 2.717 -2.851 -2.459; O -0.746 -3.321 -2.020; H -1.304 -4.049 -1.711; H -0.459 -2.849 -1.197; O 1.637 -4.041 -3.179; H 0.758 -3.848 -2.764; H 1.847 -4.950 -2.915; O -1.428 -1.344 3.600; H -1.538 -2.103 2.972; H -0.918 -1.703 4.341; O -1.662 -3.304 1.677; H -0.880 -2.947 1.187; H -2.404 -2.949 1.136; O 1.951 1.518 -3.443; H 2.728 1.610 -2.860; H 1.422 2.348 -3.353; O 2.314 1.300 2.887; H 1.375 0.969 2.757; H 2.651 0.891 3.698; O 3.665 -2.410 0.688; H 3.190 -3.085 1.194; H 3.144 -1.586 0.805; O -1.168 2.902 2.532; H -1.441 2.898 3.462; H -0.813 1.988 2.361; O 3.922 0.680 -1.536; H 4.846 0.874 -1.314; H 3.928 -0.222 -1.912; O 0.282 3.706 -3.347; H -0.441 3.467 -2.724; H 0.667 4.517 -2.982"}], "run_times": ["a search by a learned potential (OrbMol-v2, with a cheap continuum), with single points by B3LYP-D4 in C-PCM water in PySCF, 3 runs (3 to 18 atoms): 18 to 252 s each on 8 vCPUs (AMD EPYC).", "relaxation of the likeliest forms by B3LYP-D4 in C-PCM water, in PySCF, 2 runs (18 atoms): 314 to 407 s each on 8 vCPUs (AMD EPYC).", "a search by a learned potential (OrbMol-v2, with a cheap continuum), with single points and forces by B3LYP-D4 in C-PCM water in PySCF (21 atoms): 214 s on 8 vCPUs (AMD EPYC).", "relaxation of the likeliest forms by B3LYP-D4 in C-PCM water, in PySCF (3 atoms): 17 s on 4 vCPUs (AMD EPYC).", "vibrations by B3LYP-D4 in C-PCM water, in PySCF, 2 runs (3 to 12 atoms): 5 to 464 s each on 4 vCPUs (AMD EPYC).", "def2-TZVPD single points in PySCF, in four functionals in SMD water, and in ωB97M-V also in C-PCM and a vacuum, 9 runs (3 to 18 atoms): 11 to 670 s each on 4 vCPUs (AMD EPYC).", "vibrations by B3LYP-D4 in C-PCM water, in PySCF, 3 runs (15 to 27 atoms): 211 to 1,451 s each on 16 vCPUs (AMD EPYC, Intel Xeon).", "a search for forms with more bound waters by a learned potential (OrbMol-v2, with a cheap continuum), with single points by B3LYP-D4 in C-PCM water in PySCF, 2 runs (21 to 33 atoms): 96 to 117 s each on 8 vCPUs (AMD EPYC, Intel Xeon).", "a search of outer waters by a learned potential (OrbMol-v2, with a cheap continuum), 8 runs (51 to 66 atoms): 575 to 1,616 s each on 32 vCPUs (AMD EPYC, Intel Xeon).", "relaxation with outer waters by B3LYP-D4 in C-PCM water, in PySCF, 9 runs (51 to 54 atoms): 637 to 1,146 s each on 16 vCPUs (AMD EPYC, Intel Xeon).", "a search of outer waters by a learned potential (OrbMol-v2, with a cheap continuum), with a closed-shell stand-in for the centre, 5 runs (51 to 66 atoms): 645 to 1,969 s each on 32 vCPUs (AMD EPYC, Intel Xeon).", "vibrations with outer waters by B3LYP-D4 in C-PCM water, in PySCF, 16 runs (51 to 66 atoms): 1,506 to 6,029 s each on 32 vCPUs (AMD EPYC, Intel Xeon).", "def2-TZVPD single points in PySCF, in three functionals in SMD water, 3 runs (51 atoms): 943 to 1,152 s each on 16 vCPUs (AMD EPYC, Intel Xeon).", "def2-TZVPD single points in PySCF, in three functionals in SMD water, 4 runs (54 to 63 atoms): 702 to 1,301 s each on 32 vCPUs (AMD EPYC).", "a search by a learned potential (OrbMol-v2, with a cheap continuum), with single points by B3LYP-D4 in C-PCM water in PySCF (36 atoms): 1,082 s on 16 vCPUs (AMD EPYC).", "relaxation of the likeliest forms by B3LYP-D4 in C-PCM water, in PySCF, 2 runs (33 to 36 atoms): 782 to 1,032 s each on 16 vCPUs (AMD EPYC, Intel Xeon).", "a search by a learned potential (OrbMol-v2, with a cheap continuum), with single points and forces by B3LYP-D4 in C-PCM water in PySCF (36 atoms): 1,442 s on 16 vCPUs (AMD EPYC).", "def2-TZVPD single points in PySCF, in four functionals in SMD water, and in ωB97M-V also in C-PCM and a vacuum, 6 runs (27 to 33 atoms): 1,078 to 1,816 s each on 8 vCPUs (AMD EPYC, Intel Xeon).", "def2-TZVPD single points in PySCF, in four functionals in SMD water, and in ωB97M-V also in C-PCM and a vacuum (36 atoms): 961 s on 16 vCPUs (AMD EPYC).", "vibrations by B3LYP-D4 in C-PCM water, in PySCF, 2 runs (30 atoms): 1,070 to 1,312 s each on 32 vCPUs (AMD EPYC, Intel Xeon).", "relaxation with outer waters by B3LYP-D4 in C-PCM water, in PySCF, 4 runs (63 to 66 atoms): 996 to 2,306 s each on 32 vCPUs (AMD EPYC, Intel Xeon).", "def2-TZVPD single points in PySCF, in three functionals in SMD water (66 atoms): 1,401 s on 60 vCPUs (AMD EPYC)."]}